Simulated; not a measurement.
{"series": "Core levels of compounds of Al, as free molecules", "what_changes": "the ligands", "about": "These values are gathered from the members' own records, and the series may have further members that aren't given here. A pair of members is compared in the methods that have both. The methods disagree on it if two put it in opposite orders, each by more than any stated margin, and it's otherwise too close to tell if one is within that margin. Signs are counted likewise. A percentage is null where the mean size is within the margin. Agreement between methods doesn't show that they're right.", "quantities": [{"quantity": "Al 2p3/2 binding energy from the vacuum level, in eV", "methods_and_checks": ["Plane-wave PAW DFT in VASP 6.6.1, as the difference of total energies with and without a core hole, corrected on a surface for the hole's periodic images. Each functional takes the same structure, which r²SCAN+rVV10 in our DFT code relaxed, mostly from a learned potential's proposal. Each element's binding energies are tied to one measured line, so the functionals' agreement on their size shows little, and it's their changes between members that test them. The runs have a frozen core, and on our test molecules r²SCAN's 2p shifts of Al, Si, P and S were on average 6 to 7% larger than all-electron PySCF's, by up to 0.6 eV, and some metals' were off by as large a share or more. A small shift whose initial- and final-state parts nearly cancel can be off by a larger one. A member with unlike atoms of an element gives the sort that its note names. Unless the quantity names an element, that atom can be of another element from one member to the next, as the one that binds comes first. Outside metals each face has its own zero, its vacuum level, so a change of binding energy between faces includes that of their potentials, and spectra wouldn't show it as it stands. Members can differ in their site and coverage, and their own records have the known errors."], "members": [{"member": "AlF3", "note": "2p3/2 of Al bonded to 3 F; its sort is unchecked against measurements", "r²SCAN": 83.55, "HSE06": 83.61, "RPBE": 83.35, "PBEsol": 83.37}, {"member": "AlCl3", "note": "2p3/2 of Al bonded to 3 Cl; its sort is unchecked against measurements", "r²SCAN": 82.64, "HSE06": 82.64, "RPBE": 82.39, "PBEsol": 82.41}, {"member": "AlBr3", "note": "2p3/2 of Al bonded to 3 Br; its sort is unchecked against measurements", "r²SCAN": 82.27, "HSE06": 82.28, "RPBE": 81.97, "PBEsol": 82.05}, {"member": "AlI3", "note": "2p3/2 of Al bonded to 3 I; its sort is unchecked against measurements", "r²SCAN": 81.67, "HSE06": 81.73, "RPBE": 81.39, "PBEsol": 81.5}, {"member": "AlMeCl2", "note": "2p3/2 of Al bonded to C and 2 Cl; its sort is unchecked against measurements", "r²SCAN": 81.54, "HSE06": 81.54, "RPBE": 81.36, "PBEsol": 81.39}, {"member": "AlHMe2", "note": "2p3/2 of Al bonded to H and 2 C; its sort is unchecked against measurements", "r²SCAN": 79.8, "HSE06": 79.76, "RPBE": 79.75, "PBEsol": 79.78}, {"member": "AlMe2F", "note": "2p3/2 of Al bonded to F and 2 C; its sort is unchecked against measurements", "r²SCAN": 80.47, "HSE06": 80.46, "RPBE": 80.37, "PBEsol": 80.4}, {"member": "AlMe2Cl", "note": "2p3/2 of Al bonded to 2 C and Cl; its sort is unchecked against measurements", "r²SCAN": 80.45, "HSE06": 80.43, "RPBE": 80.34, "PBEsol": 80.37}, {"member": "AlMe3", "note": "2p3/2 of Al bonded to 3 C; its sort is unchecked against measurements", "r²SCAN": 79.34, "HSE06": 79.3, "RPBE": 79.28, "PBEsol": 79.32}, {"member": "AlEt2Cl", "note": "2p3/2 of Al bonded to 2 C and Cl; its sort is unchecked against measurements", "r²SCAN": 80.1, "HSE06": 80.09, "RPBE": 79.99, "PBEsol": 80.01}, {"member": "Al(OMe)3", "note": "2p3/2 of Al bonded to 3 O; its sort is unchecked against measurements", "r²SCAN": 80.25, "HSE06": 80.27, "RPBE": 80.12, "PBEsol": 80.11}, {"member": "AlH3(NMe3)", "note": "2p3/2 of Al bonded to 3 H and N; its sort is unchecked against measurements", "r²SCAN": 78.48, "HSE06": 78.42, "RPBE": 78.45, "PBEsol": 78.43}, {"member": "AlH3(NEtMe2)", "note": "2p3/2 of Al bonded to 3 H and N; its sort is unchecked against measurements", "r²SCAN": 78.41, "HSE06": 78.35, "RPBE": 78.38, "PBEsol": 78.36}, {"member": "AlMe2(OiPr)", "note": "2p3/2 of Al bonded to O and 2 C; its sort is unchecked against measurements", "r²SCAN": 79.44, "HSE06": 79.43, "RPBE": 79.34, "PBEsol": 79.37}, {"member": "AlEt3", "note": "2p3/2 of Al bonded to 3 C; its sort is unchecked against measurements", "r²SCAN": 78.9, "HSE06": 78.88, "RPBE": 78.85, "PBEsol": 78.88}, {"member": "Al(OEt)3", "note": "2p3/2 of Al bonded to 3 O; its sort is unchecked against measurements", "r²SCAN": 80.02, "HSE06": 80.05, "RPBE": 79.89, "PBEsol": 79.88}, {"member": "Al(NMe2)3", "note": "2p3/2 of Al bonded to 3 N; its sort is unchecked against measurements", "r²SCAN": 78.67, "HSE06": 78.68, "RPBE": 78.6, "PBEsol": 78.56}, {"member": "Al(iPr)3", "note": "2p3/2 of Al bonded to 3 C; its sort is unchecked against measurements", "r²SCAN": 78.66, "HSE06": 78.64, "RPBE": 78.63, "PBEsol": 78.64}, {"member": "Al(OiPr)3", "note": "2p3/2 of Al bonded to 3 O; its sort is unchecked against measurements", "r²SCAN": 79.85, "HSE06": 79.89, "RPBE": 79.72, "PBEsol": 79.72}, {"member": "Al(iBu)3", "note": "2p3/2 of Al bonded to 3 C; its sort is unchecked against measurements", "r²SCAN": 78.68, "HSE06": 78.65, "RPBE": 78.62, "PBEsol": 78.65}, {"member": "Al(tBu)3", "note": "2p3/2 of Al bonded to 3 C; its sort is unchecked against measurements", "r²SCAN": 78.66, "HSE06": 78.65, "RPBE": 78.65, "PBEsol": 78.65}, {"member": "Al(acac)3", "note": "2p3/2 of Al bonded to 6 O; its sort is unchecked against measurements", "r²SCAN": 79.16, "HSE06": 79.1, "RPBE": 79.08, "PBEsol": 78.96}, {"member": "Al(NEt2)3", "note": "2p3/2 of Al bonded to 3 N; its sort is unchecked against measurements", "r²SCAN": 78.49, "HSE06": 78.51, "RPBE": 78.4, "PBEsol": 78.38}], "agreement": {"margin": 0.1, "all methods": {"on_each_member's_sign": {"agree": 23, "disagree": 0}, "on_each_pair's_order": {"agree": 236, "disagree": 0, "too_close_to_tell": 17}}, "HSE06 against r²SCAN": {"on_each_member's_sign": {"agree": 23, "disagree": 0}, "on_each_pair's_order": {"agree": 240, "disagree": 0, "too_close_to_tell": 13}, "mean_difference": -0.00609, "mean_absolute_difference_as_percent_of_the_mean_size": 0.0, "mean_absolute_difference_in_changes_between_members_as_percent_of_their_mean_size": 2.5}, "RPBE against r²SCAN": {"on_each_member's_sign": {"agree": 23, "disagree": 0}, "on_each_pair's_order": {"agree": 239, "disagree": 0, "too_close_to_tell": 14}, "mean_difference": -0.112, "mean_absolute_difference_as_percent_of_the_mean_size": 0.1, "mean_absolute_difference_in_changes_between_members_as_percent_of_their_mean_size": 5.5}, "PBEsol against r²SCAN": {"on_each_member's_sign": {"agree": 23, "disagree": 0}, "on_each_pair's_order": {"agree": 237, "disagree": 0, "too_close_to_tell": 16}, "mean_difference": -0.1, "mean_absolute_difference_as_percent_of_the_mean_size": 0.1, "mean_absolute_difference_in_changes_between_members_as_percent_of_their_mean_size": 4.9}}}, {"quantity": "F 1s binding energy from the vacuum level, in eV", "methods_and_checks": ["Plane-wave PAW DFT in VASP 6.6.1, as the difference of total energies with and without a core hole, corrected on a surface for the hole's periodic images. Each functional takes the same structure, which r²SCAN+rVV10 in our DFT code relaxed, mostly from a learned potential's proposal. Each element's binding energies are tied to one measured line, so the functionals' agreement on their size shows little, and it's their changes between members that test them. The runs have a frozen core, and on our test molecules r²SCAN's 2p shifts of Al, Si, P and S were on average 6 to 7% larger than all-electron PySCF's, by up to 0.6 eV, and some metals' were off by as large a share or more. A small shift whose initial- and final-state parts nearly cancel can be off by a larger one. A member with unlike atoms of an element gives the sort that its note names. Unless the quantity names an element, that atom can be of another element from one member to the next, as the one that binds comes first. Outside metals each face has its own zero, its vacuum level, so a change of binding energy between faces includes that of their potentials, and spectra wouldn't show it as it stands. Members can differ in their site and coverage, and their own records have the known errors."], "members": [{"member": "AlF3", "note": "1s of F bonded to Al; its sort is unchecked against measurements", "r²SCAN": 693.13, "HSE06": 693.1, "RPBE": 692.97, "PBEsol": 693.15}, {"member": "AlMe2F", "note": "1s of F bonded to Al; its sort is unchecked against measurements", "r²SCAN": 691.35, "HSE06": 691.27, "RPBE": 691.22, "PBEsol": 691.36}], "agreement": {"margin": 0.1, "all methods": {"on_each_member's_sign": {"agree": 2, "disagree": 0}, "on_each_pair's_order": {"agree": 1, "disagree": 0}}, "HSE06 against r²SCAN": {"on_each_member's_sign": {"agree": 2, "disagree": 0}, "on_each_pair's_order": {"agree": 1, "disagree": 0}, "mean_difference": -0.055, "mean_absolute_difference_as_percent_of_the_mean_size": 0.0, "mean_absolute_difference_in_changes_between_members_as_percent_of_their_mean_size": 2.8}, "RPBE against r²SCAN": {"on_each_member's_sign": {"agree": 2, "disagree": 0}, "on_each_pair's_order": {"agree": 1, "disagree": 0}, "mean_difference": -0.145, "mean_absolute_difference_as_percent_of_the_mean_size": 0.0, "mean_absolute_difference_in_changes_between_members_as_percent_of_their_mean_size": 1.7}, "PBEsol against r²SCAN": {"on_each_member's_sign": {"agree": 2, "disagree": 0}, "on_each_pair's_order": {"agree": 1, "disagree": 0}, "mean_difference": 0.015, "mean_absolute_difference_as_percent_of_the_mean_size": 0.0, "mean_absolute_difference_in_changes_between_members_as_percent_of_their_mean_size": 0.6}}}, {"quantity": "Cl 2p3/2 binding energy from the vacuum level, in eV", "methods_and_checks": ["Plane-wave PAW DFT in VASP 6.6.1, as the difference of total energies with and without a core hole, corrected on a surface for the hole's periodic images. Each functional takes the same structure, which r²SCAN+rVV10 in our DFT code relaxed, mostly from a learned potential's proposal. Each element's binding energies are tied to one measured line, so the functionals' agreement on their size shows little, and it's their changes between members that test them. The runs have a frozen core, and on our test molecules r²SCAN's 2p shifts of Al, Si, P and S were on average 6 to 7% larger than all-electron PySCF's, by up to 0.6 eV, and some metals' were off by as large a share or more. A small shift whose initial- and final-state parts nearly cancel can be off by a larger one. A member with unlike atoms of an element gives the sort that its note names. Unless the quantity names an element, that atom can be of another element from one member to the next, as the one that binds comes first. Outside metals each face has its own zero, its vacuum level, so a change of binding energy between faces includes that of their potentials, and spectra wouldn't show it as it stands. Members can differ in their site and coverage, and their own records have the known errors."], "members": [{"member": "AlCl3", "note": "2p3/2 of Cl bonded to Al; its sort is unchecked against measurements", "r²SCAN": 206.43, "HSE06": 206.43, "RPBE": 206.34, "PBEsol": 206.44}, {"member": "AlMeCl2", "note": "2p3/2 of Cl bonded to Al; its sort is unchecked against measurements", "r²SCAN": 205.89, "HSE06": 205.88, "RPBE": 205.81, "PBEsol": 205.9}, {"member": "AlMe2Cl", "note": "2p3/2 of Cl bonded to Al; its sort is unchecked against measurements", "r²SCAN": 205.35, "HSE06": 205.33, "RPBE": 205.29, "PBEsol": 205.37}, {"member": "AlEt2Cl", "note": "2p3/2 of Cl bonded to Al; its sort is unchecked against measurements", "r²SCAN": 205.26, "HSE06": 205.22, "RPBE": 205.17, "PBEsol": 205.26}], "agreement": {"margin": 0.1, "all methods": {"on_each_member's_sign": {"agree": 4, "disagree": 0}, "on_each_pair's_order": {"agree": 5, "disagree": 0, "too_close_to_tell": 1}}, "HSE06 against r²SCAN": {"on_each_member's_sign": {"agree": 4, "disagree": 0}, "on_each_pair's_order": {"agree": 5, "disagree": 0, "too_close_to_tell": 1}, "mean_difference": -0.0175, "mean_absolute_difference_as_percent_of_the_mean_size": 0.0, "mean_absolute_difference_in_changes_between_members_as_percent_of_their_mean_size": 3.2}, "RPBE against r²SCAN": {"on_each_member's_sign": {"agree": 4, "disagree": 0}, "on_each_pair's_order": {"agree": 5, "disagree": 0, "too_close_to_tell": 1}, "mean_difference": -0.08, "mean_absolute_difference_as_percent_of_the_mean_size": 0.0, "mean_absolute_difference_in_changes_between_members_as_percent_of_their_mean_size": 2.5}, "PBEsol against r²SCAN": {"on_each_member's_sign": {"agree": 4, "disagree": 0}, "on_each_pair's_order": {"agree": 5, "disagree": 0, "too_close_to_tell": 1}, "mean_difference": 0.01, "mean_absolute_difference_as_percent_of_the_mean_size": 0.0, "mean_absolute_difference_in_changes_between_members_as_percent_of_their_mean_size": 1.5}}}, {"quantity": "C 1s binding energy from the vacuum level, in eV", "methods_and_checks": ["Plane-wave PAW DFT in VASP 6.6.1, as the difference of total energies with and without a core hole, corrected on a surface for the hole's periodic images. Each functional takes the same structure, which r²SCAN+rVV10 in our DFT code relaxed, mostly from a learned potential's proposal. Each element's binding energies are tied to one measured line, so the functionals' agreement on their size shows little, and it's their changes between members that test them. The runs have a frozen core, and on our test molecules r²SCAN's 2p shifts of Al, Si, P and S were on average 6 to 7% larger than all-electron PySCF's, by up to 0.6 eV, and some metals' were off by as large a share or more. A small shift whose initial- and final-state parts nearly cancel can be off by a larger one. A member with unlike atoms of an element gives the sort that its note names. Unless the quantity names an element, that atom can be of another element from one member to the next, as the one that binds comes first. Outside metals each face has its own zero, its vacuum level, so a change of binding energy between faces includes that of their potentials, and spectra wouldn't show it as it stands. Members can differ in their site and coverage, and their own records have the known errors."], "members": [{"member": "AlMeCl2", "note": "1s of C bonded to 3 H and Al; its sort is unchecked against measurements", "r²SCAN": 290.37, "HSE06": 290.42, "RPBE": 290.34, "PBEsol": 290.47}, {"member": "AlHMe2", "note": "1s of C bonded to 3 H and Al; its sort is unchecked against measurements", "r²SCAN": 289.66, "HSE06": 289.68, "RPBE": 289.65, "PBEsol": 289.75}, {"member": "AlMe2F", "note": "1s of C bonded to 3 H and Al; its sort is unchecked against measurements", "r²SCAN": 289.94, "HSE06": 289.98, "RPBE": 289.92, "PBEsol": 290.03}, {"member": "AlMe2Cl", "note": "1s of C bonded to 3 H and Al; its sort is unchecked against measurements", "r²SCAN": 289.91, "HSE06": 289.94, "RPBE": 289.88, "PBEsol": 290.0}, {"member": "AlMe3", "note": "1s of C bonded to 3 H and Al; its sort is unchecked against measurements", "r²SCAN": 289.45, "HSE06": 289.48, "RPBE": 289.44, "PBEsol": 289.54}, {"member": "AlEt2Cl", "note": "1s of C bonded to 3 H and C; its sort is unchecked against measurements", "r²SCAN": 290.53, "HSE06": 290.54, "RPBE": 290.48, "PBEsol": 290.56}, {"member": "Al(OMe)3", "note": "1s of C bonded to 3 H and O; its sort is unchecked against measurements", "r²SCAN": 292.2, "HSE06": 292.21, "RPBE": 292.09, "PBEsol": 292.16}, {"member": "AlH3(NMe3)", "note": "1s of C bonded to 3 H and N; its sort is unchecked against measurements", "r²SCAN": 292.14, "HSE06": 292.15, "RPBE": 292.06, "PBEsol": 292.1}, {"member": "AlH3(NEtMe2)", "note": "1s of C bonded to 3 H and C; its sort is unchecked against measurements", "r²SCAN": 290.97, "HSE06": 290.98, "RPBE": 290.92, "PBEsol": 290.97}, {"member": "AlMe2(OiPr)", "note": "1s of C bonded to 3 H and Al; its sort is unchecked against measurements", "r²SCAN": 289.54, "HSE06": 289.57, "RPBE": 289.52, "PBEsol": 289.63}, {"member": "AlEt3", "note": "1s of C bonded to 3 H and C; its sort is unchecked against measurements", "r²SCAN": 290.35, "HSE06": 290.35, "RPBE": 290.3, "PBEsol": 290.37}, {"member": "Al(OEt)3", "note": "1s of C bonded to 3 H and C; its sort is unchecked against measurements", "r²SCAN": 290.5, "HSE06": 290.52, "RPBE": 290.45, "PBEsol": 290.52}, {"member": "Al(NMe2)3", "note": "1s of C bonded to 3 H and N; its sort is unchecked against measurements", "r²SCAN": 291.05, "HSE06": 291.06, "RPBE": 290.97, "PBEsol": 291.03}, {"member": "Al(iPr)3", "note": "1s of C bonded to 3 H and C; its sort is unchecked against measurements", "r²SCAN": 290.18, "HSE06": 290.2, "RPBE": 290.14, "PBEsol": 290.21}, {"member": "Al(OiPr)3", "note": "1s of C bonded to 3 H and C; its sort is unchecked against measurements", "r²SCAN": 290.27, "HSE06": 290.29, "RPBE": 290.23, "PBEsol": 290.29}, {"member": "Al(iBu)3", "note": "1s of C bonded to 3 H and C; its sort is unchecked against measurements", "r²SCAN": 290.12, "HSE06": 290.13, "RPBE": 290.08, "PBEsol": 290.15}, {"member": "Al(tBu)3", "note": "1s of C bonded to 3 H and C; its sort is unchecked against measurements", "r²SCAN": 290.04, "HSE06": 290.06, "RPBE": 290.0, "PBEsol": 290.07}, {"member": "Al(acac)3", "note": "1s of C bonded to 3 H and C; its sort is unchecked against measurements", "r²SCAN": 290.45, "HSE06": 290.49, "RPBE": 290.37, "PBEsol": 290.45}, {"member": "Al(NEt2)3", "note": "1s of C bonded to 3 H and C; its sort is unchecked against measurements", "r²SCAN": 290.09, "HSE06": 290.11, "RPBE": 290.04, "PBEsol": 290.12}], "agreement": {"margin": 0.1, "all methods": {"on_each_member's_sign": {"agree": 19, "disagree": 0}, "on_each_pair's_order": {"agree": 148, "disagree": 0, "too_close_to_tell": 23}}, "HSE06 against r²SCAN": {"on_each_member's_sign": {"agree": 19, "disagree": 0}, "on_each_pair's_order": {"agree": 151, "disagree": 0, "too_close_to_tell": 20}, "mean_difference": 0.0211, "mean_absolute_difference_as_percent_of_the_mean_size": 0.0, "mean_absolute_difference_in_changes_between_members_as_percent_of_their_mean_size": 1.8}, "RPBE against r²SCAN": {"on_each_member's_sign": {"agree": 19, "disagree": 0}, "on_each_pair's_order": {"agree": 152, "disagree": 0, "too_close_to_tell": 19}, "mean_difference": -0.0463, "mean_absolute_difference_as_percent_of_the_mean_size": 0.0, "mean_absolute_difference_in_changes_between_members_as_percent_of_their_mean_size": 3.6}, "PBEsol against r²SCAN": {"on_each_member's_sign": {"agree": 19, "disagree": 0}, "on_each_pair's_order": {"agree": 148, "disagree": 0, "too_close_to_tell": 23}, "mean_difference": 0.0347, "mean_absolute_difference_as_percent_of_the_mean_size": 0.0, "mean_absolute_difference_in_changes_between_members_as_percent_of_their_mean_size": 6.4}}}, {"quantity": "O 1s binding energy from the vacuum level, in eV", "methods_and_checks": ["Plane-wave PAW DFT in VASP 6.6.1, as the difference of total energies with and without a core hole, corrected on a surface for the hole's periodic images. Each functional takes the same structure, which r²SCAN+rVV10 in our DFT code relaxed, mostly from a learned potential's proposal. Each element's binding energies are tied to one measured line, so the functionals' agreement on their size shows little, and it's their changes between members that test them. The runs have a frozen core, and on our test molecules r²SCAN's 2p shifts of Al, Si, P and S were on average 6 to 7% larger than all-electron PySCF's, by up to 0.6 eV, and some metals' were off by as large a share or more. A small shift whose initial- and final-state parts nearly cancel can be off by a larger one. A member with unlike atoms of an element gives the sort that its note names. Unless the quantity names an element, that atom can be of another element from one member to the next, as the one that binds comes first. Outside metals each face has its own zero, its vacuum level, so a change of binding energy between faces includes that of their potentials, and spectra wouldn't show it as it stands. Members can differ in their site and coverage, and their own records have the known errors."], "members": [{"member": "Al(OMe)3", "note": "1s of O bonded to C and Al; its sort is unchecked against measurements", "r²SCAN": 537.58, "HSE06": 537.55, "RPBE": 537.47, "PBEsol": 537.69}, {"member": "AlMe2(OiPr)", "note": "1s of O bonded to C and Al; its sort is unchecked against measurements", "r²SCAN": 536.8, "HSE06": 536.75, "RPBE": 536.7, "PBEsol": 536.92}, {"member": "Al(OEt)3", "note": "1s of O bonded to C and Al; its sort is unchecked against measurements", "r²SCAN": 537.22, "HSE06": 537.19, "RPBE": 537.1, "PBEsol": 537.33}, {"member": "Al(OiPr)3", "note": "1s of O bonded to C and Al; its sort is unchecked against measurements", "r²SCAN": 536.93, "HSE06": 536.9, "RPBE": 536.8, "PBEsol": 537.04}, {"member": "Al(acac)3", "note": "1s of O bonded to C and Al; its sort is unchecked against measurements", "r²SCAN": 536.81, "HSE06": 536.74, "RPBE": 536.69, "PBEsol": 536.91}], "agreement": {"margin": 0.1, "all methods": {"on_each_member's_sign": {"agree": 5, "disagree": 0}, "on_each_pair's_order": {"agree": 8, "disagree": 0, "too_close_to_tell": 2}}, "HSE06 against r²SCAN": {"on_each_member's_sign": {"agree": 5, "disagree": 0}, "on_each_pair's_order": {"agree": 9, "disagree": 0, "too_close_to_tell": 1}, "mean_difference": -0.042, "mean_absolute_difference_as_percent_of_the_mean_size": 0.0, "mean_absolute_difference_in_changes_between_members_as_percent_of_their_mean_size": 5.1}, "RPBE against r²SCAN": {"on_each_member's_sign": {"agree": 5, "disagree": 0}, "on_each_pair's_order": {"agree": 8, "disagree": 0, "too_close_to_tell": 2}, "mean_difference": -0.116, "mean_absolute_difference_as_percent_of_the_mean_size": 0.0, "mean_absolute_difference_in_changes_between_members_as_percent_of_their_mean_size": 3.6}, "PBEsol against r²SCAN": {"on_each_member's_sign": {"agree": 5, "disagree": 0}, "on_each_pair's_order": {"agree": 9, "disagree": 0, "too_close_to_tell": 1}, "mean_difference": 0.11, "mean_absolute_difference_as_percent_of_the_mean_size": 0.0, "mean_absolute_difference_in_changes_between_members_as_percent_of_their_mean_size": 2.0}}}, {"quantity": "N 1s binding energy from the vacuum level, in eV", "methods_and_checks": ["Plane-wave PAW DFT in VASP 6.6.1, as the difference of total energies with and without a core hole, corrected on a surface for the hole's periodic images. Each functional takes the same structure, which r²SCAN+rVV10 in our DFT code relaxed, mostly from a learned potential's proposal. Each element's binding energies are tied to one measured line, so the functionals' agreement on their size shows little, and it's their changes between members that test them. The runs have a frozen core, and on our test molecules r²SCAN's 2p shifts of Al, Si, P and S were on average 6 to 7% larger than all-electron PySCF's, by up to 0.6 eV, and some metals' were off by as large a share or more. A small shift whose initial- and final-state parts nearly cancel can be off by a larger one. A member with unlike atoms of an element gives the sort that its note names. Unless the quantity names an element, that atom can be of another element from one member to the next, as the one that binds comes first. Outside metals each face has its own zero, its vacuum level, so a change of binding energy between faces includes that of their potentials, and spectra wouldn't show it as it stands. Members can differ in their site and coverage, and their own records have the known errors."], "members": [{"member": "AlH3(NMe3)", "note": "1s of N bonded to 3 C and Al; its sort is unchecked against measurements", "r²SCAN": 406.57, "HSE06": 406.61, "RPBE": 406.52, "PBEsol": 406.71}, {"member": "AlH3(NEtMe2)", "note": "1s of N bonded to 3 C and Al; its sort is unchecked against measurements", "r²SCAN": 406.32, "HSE06": 406.4, "RPBE": 406.28, "PBEsol": 406.47}, {"member": "Al(NMe2)3", "note": "1s of N bonded to 2 C and Al; its sort is unchecked against measurements", "r²SCAN": 403.43, "HSE06": 403.45, "RPBE": 403.37, "PBEsol": 403.59}, {"member": "Al(NEt2)3", "note": "1s of N bonded to 2 C and Al; its sort is unchecked against measurements", "r²SCAN": 403.0, "HSE06": 403.05, "RPBE": 402.94, "PBEsol": 403.18}], "agreement": {"margin": 0.1, "all methods": {"on_each_member's_sign": {"agree": 4, "disagree": 0}, "on_each_pair's_order": {"agree": 6, "disagree": 0}}, "HSE06 against r²SCAN": {"on_each_member's_sign": {"agree": 4, "disagree": 0}, "on_each_pair's_order": {"agree": 6, "disagree": 0}, "mean_difference": 0.0475, "mean_absolute_difference_as_percent_of_the_mean_size": 0.0, "mean_absolute_difference_in_changes_between_members_as_percent_of_their_mean_size": 1.4}, "RPBE against r²SCAN": {"on_each_member's_sign": {"agree": 4, "disagree": 0}, "on_each_pair's_order": {"agree": 6, "disagree": 0}, "mean_difference": -0.0525, "mean_absolute_difference_as_percent_of_the_mean_size": 0.0, "mean_absolute_difference_in_changes_between_members_as_percent_of_their_mean_size": 0.5}, "PBEsol against r²SCAN": {"on_each_member's_sign": {"agree": 4, "disagree": 0}, "on_each_pair's_order": {"agree": 6, "disagree": 0}, "mean_difference": 0.157, "mean_absolute_difference_as_percent_of_the_mean_size": 0.0, "mean_absolute_difference_in_changes_between_members_as_percent_of_their_mean_size": 1.0}}}]}